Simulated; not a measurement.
{"material": "amorphous Al₀.₆Si₀.₄O₁.₇ on monolayer MoS₂", "family": "amorphous insulators on monolayer channels", "design": {"channel": "MoS2", "host": "Al", "guest": "Si", "share": 0.4, "nitrogen": 0}, "what": "one cell of amorphous Al₀.₆Si₀.₄O₁.₇", "formula": "Al26O73Si17", "method": "Quenched from the melt with the learned potential PET-MAD, which also gave the vibrations, and relaxed with its cell in r²SCAN (our DFT code). The gap with vibrations is from one snapshot, so its difference from the gap at rest is noisy. A gap is at Γ. It passes over one filled level for every 20 anions, and up to as many empty ones that are spread over fewer than ten atoms. The optical permittivity is from r²SCAN in VASP.", "check_against_measurements": {"summary": "This method failed its check, against 20 barriers for holes by photoemission on MoS₂ and WS₂ of one or more layers. A change of insulator was 1.31 eV off (root mean square), where 0.5 was allowed and predicting no change gives 1.28. The values were 1.0 eV off, and the worst, one each of TiO₂ and ZnO, 2.5 eV. Three changes of channel on silica were 0.95 eV off, against 0.57. Six conduction edges by internal photoemission were from 0.4 eV too low to 1.4 eV too high. These figures are from before hydrogen was tethered to the anions in the melt. The channel's gap, which the barrier for electrons subtracts, is unchecked, as are the density, the permittivity and the bonds.", "properties": {}}, "caveats": ["By our own rule, a cell is partly crystallised if its cations' strongest Bragg peak is over half a perfect crystal's. Glassy ones have 0.15 to 0.4 of it, and some lie between.", "The hybrid's gaps of these glasses can miss those of real films by about 2 eV either way. Silica's is 9.9 eV against a measured 8.9 (Afanas'ev and Stesmans, 2000)."], "quench_ps": 13.8, "partly_crystallised": false, "density_g_cm3": 2.255, "optical_permittivity_zz": 2.192, "gap_ev": {"r2scan": 4.991, "hse06": 6.058, "dielectric_dependent_pbe0": 8.932, "dielectric_dependent_pbe0_with_vibrations": 8.395}, "cations": {"Al": {"anions_around": 4.269, "median_bond_angstrom": 1.793}, "Si": {"anions_around": 4.0, "median_bond_angstrom": 1.624}}, "largest_force_left_ev_angstrom": 0.053, "structure_from_learned_potential": {"lattice_angstrom": [[11.989, 0.0, 0.0], [0.0, 11.989, 0.0], [0.0, 0.0, 11.989]], "sites_fractional": [["O", 0.1431, 0.8799, 0.9282], ["Si", 0.7634, 0.6178, 0.627], ["O", 0.7958, 0.6108, 0.0728], ["Al", 0.2091, 0.2452, 0.8846], ["Al", 0.9402, 0.068, 0.0959], ["O", 0.8094, 0.0976, 0.0248], ["O", 0.9768, 0.8784, 0.7871], ["Al", 0.8116, 0.4531, 0.7704], ["Al", 0.4827, 0.4318, 0.4076], ["O", 0.6909, 0.5687, 0.7312], ["O", 0.6237, 0.4501, 0.3612], ["O", 0.9248, 0.9961, 0.2371], ["O", 0.291, 0.3442, 0.8284], ["O", 0.0895, 0.4945, 0.5546], ["Si", 0.579, 0.9806, 0.1074], ["O", 0.0712, 0.1155, 0.1097], ["O", 0.6677, 0.6596, 0.2781], ["Al", 0.7844, 0.9834, 0.9328], ["O", 0.937, 0.9487, 0.9936], ["O", 0.2257, 0.9644, 0.7275], ["O", 0.5146, 0.0762, 0.6505], ["Si", 0.7368, 0.3706, 0.3364], ["O", 0.444, 0.1204, 0.8627], ["Al", 0.2737, 0.8448, 0.6371], ["O", 0.3971, 0.3515, 0.3303], ["O", 0.794, 0.0201, 0.7911], ["Al", 0.1214, 0.1586, 0.4559], ["Al", 0.9131, 0.8613, 0.2939], ["O", 0.0829, 0.5143, 0.9086], ["Si", 0.6007, 0.088, 0.5501], ["O", 0.1637, 0.6492, 0.4186], ["Al", 0.4241, 0.3857, 0.8228], ["Si", 0.0978, 0.7602, 0.4556], ["O", 0.3454, 0.9336, 0.9205], ["O", 0.6467, 0.2178, 0.5598], ["Al", 0.7916, 0.2668, 0.572], ["O", 0.9949, 0.72, 0.5416], ["O", 0.6607, 0.2754, 0.0423], ["O", 0.4096, 0.8625, 0.5981], ["O", 0.0016, 0.1501, 0.3829], ["Si", 0.1989, 0.0976, 0.6946], ["O", 0.872, 0.1885, 0.197], ["Si", 0.8244, 0.0345, 0.6623], ["O", 0.2073, 0.4427, 0.3749], ["Al", 0.6207, 0.8267, 0.8853], ["O", 0.1389, 0.1531, 0.7983], ["Al", 0.0065, 0.6279, 0.8703], ["Al", 0.5918, 0.3339, 0.6392], ["O", 0.8022, 0.7481, 0.6387], ["O", 0.8657, 0.1557, 0.625], ["O", 0.1757, 0.8377, 0.5321], ["O", 0.6516, 0.077, 0.18], ["Si", 0.615, 0.3948, 0.0091], ["Al", 0.7395, 0.1899, 0.1228], ["O", 0.6288, 0.9589, 0.9777], ["O", 0.7343, 0.3583, 0.6798], ["O", 0.0199, 0.6757, 0.7356], ["O", 0.4646, 0.5031, 0.7441], ["O", 0.6806, 0.2608, 0.2767], ["Al", 0.3765, 0.0644, 0.9786], ["Si", 0.5284, 0.8117, 0.6311], ["O", 0.2684, 0.775, 0.7687], ["O", 0.5697, 0.6932, 0.9006], ["O", 0.7872, 0.8465, 0.3794], ["O", 0.5875, 0.8559, 0.7453], ["O", 0.7214, 0.445, 0.9235], ["Si", 0.441, 0.1515, 0.7358], ["O", 0.129, 0.0963, 0.5817], ["O", 0.2688, 0.1679, 0.0003], ["Al", 0.8423, 0.7529, 0.0365], ["Al", 0.7134, 0.5486, 0.1883], ["Al", 0.0064, 0.588, 0.6176], ["O", 0.6153, 0.4828, 0.1096], ["O", 0.9313, 0.3757, 0.8209], ["O", 0.7879, 0.0926, 0.3797], ["O", 0.8855, 0.9266, 0.5977], ["O", 0.8657, 0.5778, 0.872], ["O", 0.2319, 0.2273, 0.4064], ["Al", 0.6564, 0.122, 0.3232], ["Si", 0.012, 0.8692, 0.9137], ["Al", 0.7052, 0.8015, 0.2586], ["Si", 0.1953, 0.5288, 0.4773], ["O", 0.8361, 0.7978, 0.1784], ["O", 0.9789, 0.7416, 0.9675], ["O", 0.4972, 0.279, 0.735], ["Si", 0.8989, 0.1145, 0.3086], ["O", 0.0996, 0.304, 0.9725], ["O", 0.6055, 0.8713, 0.1834], ["O", 0.4804, 0.5808, 0.4397], ["O", 0.8015, 0.4535, 0.2532], ["O", 0.7079, 0.0073, 0.5832], ["O", 0.5071, 0.6753, 0.6531], ["O", 0.8718, 0.5342, 0.6466], ["Al", 0.6194, 0.5985, 0.4045], ["Al", 0.4398, 0.5495, 0.5932], ["Al", 0.754, 0.8619, 0.5295], ["Si", 0.0127, 0.4001, 0.9277], ["O", 0.9207, 0.4295, 0.0296], ["O", 0.4565, 0.0291, 0.0951], ["O", 0.7172, 0.6019, 0.5057], ["O", 0.7677, 0.8246, 0.9329], ["O", 0.301, 0.5398, 0.5588], ["O", 0.3206, 0.1542, 0.6757], ["O", 0.5076, 0.4124, 0.5526], ["Al", 0.9457, 0.801, 0.6679], ["Al", 0.5552, 0.6135, 0.7837], ["O", 0.2167, 0.3015, 0.201], ["O", 0.0353, 0.8201, 0.353], ["Al", 0.1642, 0.2199, 0.0961], ["Si", 0.2506, 0.8835, 0.8456], ["Si", 0.8252, 0.511, 0.9827], ["Si", 0.2633, 0.3295, 0.3234], ["O", 0.504, 0.3975, 0.9402], ["O", 0.8046, 0.338, 0.4474], ["O", 0.5645, 0.0725, 0.4231], ["O", 0.6143, 0.8178, 0.5258]]}, "structure_after_r2scan": {"lattice_angstrom": [[12.155, 0.176, -0.36], [0.176, 12.179, -0.077], [-0.36, -0.077, 11.687]], "sites_fractional": [["O", 0.1463, 0.8748, 0.938], ["Si", 0.7615, 0.6204, 0.6247], ["O", 0.8054, 0.61, 0.0805], ["Al", 0.2146, 0.2541, 0.8793], ["Al", 0.9428, 0.0656, 0.0993], ["O", 0.8109, 0.0911, 0.0225], ["O", 0.9761, 0.8721, 0.794], ["Al", 0.8094, 0.4569, 0.7684], ["Al", 0.4812, 0.4331, 0.3968], ["O", 0.6938, 0.572, 0.7288], ["O", 0.6183, 0.4519, 0.3531], ["O", 0.9263, 0.9998, 0.2445], ["O", 0.2945, 0.35, 0.8269], ["O", 0.093, 0.4958, 0.5618], ["Si", 0.5843, 0.9849, 0.1057], ["O", 0.0711, 0.1139, 0.1026], ["O", 0.6648, 0.6619, 0.2733], ["Al", 0.7861, 0.975, 0.9341], ["O", 0.9403, 0.941, 0.0038], ["O", 0.2245, 0.9639, 0.7344], ["O", 0.5138, 0.0782, 0.6422], ["Si", 0.733, 0.3727, 0.3388], ["O", 0.4456, 0.1199, 0.8595], ["Al", 0.2731, 0.8415, 0.6449], ["O", 0.3904, 0.3515, 0.3261], ["O", 0.7922, 0.013, 0.7922], ["Al", 0.1301, 0.1599, 0.4522], ["Al", 0.9042, 0.8685, 0.3002], ["O", 0.0828, 0.5109, 0.9158], ["Si", 0.5985, 0.0908, 0.5449], ["O", 0.1493, 0.6419, 0.4159], ["Al", 0.4242, 0.3898, 0.8146], ["Si", 0.0884, 0.7525, 0.4593], ["O", 0.3431, 0.9408, 0.9336], ["O", 0.6437, 0.2168, 0.5632], ["Al", 0.7862, 0.2631, 0.5805], ["O", 0.9877, 0.7147, 0.5417], ["O", 0.6736, 0.2789, 0.0326], ["O", 0.402, 0.8601, 0.5979], ["O", 0.0048, 0.162, 0.3848], ["Si", 0.2024, 0.0935, 0.6912], ["O", 0.8738, 0.1896, 0.1968], ["Si", 0.822, 0.03, 0.6635], ["O", 0.2001, 0.4369, 0.3775], ["Al", 0.6235, 0.8241, 0.8868], ["O", 0.1459, 0.1626, 0.7879], ["Al", 0.0066, 0.6254, 0.8783], ["Al", 0.5879, 0.3337, 0.64], ["O", 0.7993, 0.7479, 0.6396], ["O", 0.8605, 0.15, 0.633], ["O", 0.1683, 0.8231, 0.543], ["O", 0.6631, 0.0776, 0.1763], ["Si", 0.6259, 0.3978, 0.0031], ["Al", 0.7437, 0.1861, 0.1163], ["O", 0.6309, 0.9551, 0.9768], ["O", 0.729, 0.3584, 0.6851], ["O", 0.016, 0.6712, 0.7413], ["O", 0.471, 0.504, 0.7388], ["O", 0.6816, 0.264, 0.2732], ["Al", 0.3796, 0.0725, 0.9774], ["Si", 0.524, 0.8109, 0.6267], ["O", 0.2747, 0.7774, 0.7803], ["O", 0.5766, 0.6932, 0.9014], ["O", 0.7814, 0.8502, 0.382], ["O", 0.5861, 0.8549, 0.7444], ["O", 0.7275, 0.4496, 0.9217], ["Si", 0.4412, 0.1514, 0.7294], ["O", 0.1345, 0.0837, 0.571], ["O", 0.2711, 0.1722, 0.9981], ["Al", 0.8477, 0.7496, 0.0405], ["Al", 0.7216, 0.552, 0.1902], ["Al", 0.0025, 0.5847, 0.6189], ["O", 0.6261, 0.4852, 0.106], ["O", 0.9301, 0.3787, 0.8181], ["O", 0.7939, 0.1, 0.3845], ["O", 0.88, 0.9218, 0.5991], ["O", 0.8676, 0.5793, 0.8774], ["O", 0.2383, 0.2268, 0.4103], ["Al", 0.6621, 0.1286, 0.3205], ["Si", 0.0159, 0.8632, 0.9246], ["Al", 0.7018, 0.8008, 0.2576], ["Si", 0.1901, 0.5267, 0.4791], ["O", 0.83, 0.801, 0.1811], ["O", 0.9839, 0.7385, 0.9779], ["O", 0.4901, 0.2786, 0.7267], ["Si", 0.9002, 0.1196, 0.3135], ["O", 0.1034, 0.303, 0.9673], ["O", 0.6021, 0.8767, 0.1839], ["O", 0.474, 0.5804, 0.4276], ["O", 0.8018, 0.4548, 0.2657], ["O", 0.7039, 0.0066, 0.5797], ["O", 0.5076, 0.6756, 0.647], ["O", 0.8692, 0.5346, 0.6441], ["Al", 0.6095, 0.5995, 0.3943], ["Al", 0.4413, 0.5517, 0.5842], ["Al", 0.7447, 0.8609, 0.5315], ["Si", 0.0142, 0.4003, 0.9291], ["O", 0.9285, 0.4282, 0.0341], ["O", 0.4666, 0.0437, 0.0961], ["O", 0.7088, 0.6065, 0.5004], ["O", 0.7706, 0.8209, 0.933], ["O", 0.3019, 0.5429, 0.5566], ["O", 0.3196, 0.1471, 0.6678], ["O", 0.5093, 0.4154, 0.5455], ["Al", 0.9428, 0.7966, 0.6704], ["Al", 0.56, 0.6131, 0.7814], ["O", 0.2083, 0.2975, 0.1994], ["O", 0.0267, 0.8183, 0.3557], ["Al", 0.1616, 0.2145, 0.0892], ["Si", 0.2502, 0.8848, 0.8569], ["Si", 0.8317, 0.5115, 0.9872], ["Si", 0.2596, 0.3273, 0.3245], ["O", 0.512, 0.3994, 0.9331], ["O", 0.7966, 0.3378, 0.4577], ["O", 0.5672, 0.08, 0.411], ["O", 0.6059, 0.8204, 0.522]]}, "run_times": ["r²SCAN and HSE06 on the channel in our DFT code, 2 runs (3 to 12 atoms): 8 to 30 s each on 16 vCPUs (AMD EPYC, Intel Xeon).", "melt, quench and vibrations of the glass with PET-MAD, 6 runs (116 atoms): 2,317 to 2,415 s each on 4 vCPUs (AMD EPYC).", "r²SCAN relaxation of the glass in our DFT code, 6 runs (116 atoms): 118 to 211 s each on 16 vCPUs (AMD EPYC, Intel Xeon).", "levels of the glass in our DFT code, once with HSE06 and twice with dielectric-dependent PBE0, 6 runs (116 atoms): 167 to 314 s each on 16 vCPUs (AMD EPYC, Intel Xeon).", "melt and quench of the film with PET-MAD, 16 runs (147 atoms): 955 to 2,383 s each on 4 vCPUs (AMD EPYC, Intel Xeon).", "relaxation of the sheet on the film with PET-MAD and D3, 16 runs (183 atoms): 192 to 834 s each on 4 vCPUs (AMD EPYC, Intel Xeon).", "r²SCAN+rVV10 relaxation of the stack in our DFT code, 16 runs (183 atoms): 45 to 253 s each on 16 vCPUs (AMD EPYC, Intel Xeon)."]}